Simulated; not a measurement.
{"formula": "Rb2USnSe4", "space_group": "P2/m", "property": "altermagnetism and spin splitting", "method": {"name": "r²SCAN+rVV10", "program": "dft", "known_error": "Its classing of a given order agreed with a second analysis for all 137 antiferromagnets in our tests, so it is as sure as the calculated order and structure."}, "notes": ["The values leave out spin–orbit coupling.", "The remaining notes are on the crystal's structure and ground state.", "A partly filled 5f shell has several states in r²SCAN, and a calculation can end in one that is up to 0.1 eV per atom above the lowest, with another gap and another ranking of the magnetic orders.", "The moments on uranium are the spins alone, without the orbital moment, which opposes the spin and is usually as large or larger. The real moments on uranium, and their order, may be quite different, or they may vanish.", "r²SCAN puts the filled 5f levels of uranium too high and the empty ones too low, so the real gap may be much wider than r²SCAN's.", "With spin–orbit coupling a gap in r²SCAN+rVV10 is usually too narrow, so it needn't be nearer the real one than the gap without.", "r²SCAN+rVV10 can choose the wrong magnetic order, or give one to a crystal that really has none."], "structure": {"cell": {"a": 7.55, "b": 4.314, "c": 8.129, "beta": 107.24}, "sites": [["Rb", "1a", 0, 0, 0], ["Rb", "1e", 0.5, 0.5, 0], ["U", "1f", 0, 0.5, 0.5], ["Sn", "1g", 0.5, 0, 0.5], ["Se", "2m", 0.2213, 0, 0.6972], ["Se", "2n", 0.2473, 0.5, 0.3022]], "relaxed_in": "r²SCAN+rVV10", "starting_structure": "a calculated one from the Alexandria database"}, "values": {"is_altermagnet": false, "largest_spin_moment_within_a_sphere_μB": 2.02}, "ground_state": {"method": "r²SCAN+rVV10", "program": "dft", "energy_above_hull_meV_per_atom": 0, "magnetic_order": "antiferromagnetic"}, "notes_on_the_results": {"notes": ["In the calculated order, spins are parallel out to 4.31 Å, and opposed in all of the U–U pairs at 7.55 Å and in none at 8.13 Å. The real crystal's pattern can be another.", "It isn't an altermagnet, since a translation takes one spin's atoms to the other's, which makes the two spins' bands the same at every k-point. None of the orders that were searched is one."]}}